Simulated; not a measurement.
{"formula": "Fr2HfSe3", "space_group": "Cmcm", "property": "electric field gradients and quadrupole couplings", "method": {"name": "r²SCAN+rVV10", "program": "dft", "known_error": "In our tests on 74 crystals, 83 quadrupole couplings of various elements lay typically 10% from the measured ones, and within 25% four times in five, though small ones can be far off."}, "notes": ["The gradients are for atoms at rest. Vzz is the tensor's principal value of largest size. A coupling is the size of eQVzz/h, for the isotope's tabulated quadrupole moment Q (Stone, IAEA, INDC(NDS)-0833, 2021). A site's number counts its element's sites in the structure's order.", "Spin–orbit coupling is left out, which can move the gradients at and beside Hf. In our tests it moved some heavy elements' by next to nothing, and Bi's in Bi₂Se₃ by over half.", "We haven't compared a gradient at Fr with measurement, so the known error doesn't cover it.", "The remaining notes are on the crystal's structure and ground state.", "Nearly all the compounds of Fr from which the hull is built are copies of like elements' compounds, so a missing competing phase is likelier than usual.", "The gap in r²SCAN+rVV10 is typically 20 to 30% too narrow, by our tests."], "caution": "Some of these results are doubtful; see the notes after them.", "values": {"sites": {"Fr": {"Vzz_1e21_V_per_m2": -11.7, "asymmetry": 0.84}, "Hf": {"Vzz_1e21_V_per_m2": 8.65, "asymmetry": 0.77, "Vzz_axis": "along b (towards a neighbouring Se)", "isotope": "177Hf", "quadrupole_coupling_size_MHz": 705, "highest_NQR_line_MHz": 141}, "Se1": {"Vzz_1e21_V_per_m2": -2.87, "asymmetry": 0.05}, "Se2": {"Vzz_1e21_V_per_m2": -1.86, "asymmetry": 0.53}}}, "structure": {"cell": {"a": 13.254, "b": 9.633, "c": 7.1}, "sites": [["Fr", "8g", 0.1541, 0.1611, 0.25], ["Hf", "4c", 0, 0.5793, 0.25], ["Se", "4c", 0, 0.8357, 0.25], ["Se", "8e", 0.3653, 0, 0]], "relaxed_in": "r²SCAN+rVV10", "starting_structure": "a guess, made by putting other elements into another crystal's structure, with its cell estimated from like compounds, by learned potentials and a fit to DFT's volumes"}, "ground_state": {"method": "r²SCAN+rVV10", "program": "dft", "energy_above_hull_meV_per_atom": 0, "magnetic_order": "none"}, "notes_on_the_results": {"notes": ["Where the asymmetry is near 1, Vzz's sign and axis say little."]}, "run_times": {"this_property": ["r²SCAN+rVV10 single point with electric field gradients (12 atoms, 90 k-points): 59 s on 4 vCPUs (Intel Xeon)."]}}